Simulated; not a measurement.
{"formula": "RbTl2U3Se8", "space_group": "Cm", "property": "magnetic ground state among collinear orders", "method": {"name": "r²SCAN+rVV10", "program": "dft", "known_error": "On compounds of Ce, Yb and the actinides in our tests, it told rightly whether a magnet has a net moment or is an antiferromagnet in 29 of 41, and gave moments to 30 of 43 that have no magnetic order. Its competing phases and elements may have used any of our builds. Put on one zero, their energies agreed within 0.13 meV per atom in nine of ten, but about one magnetic run in fifty ended in another state."}, "notes": ["The moments are spins alone, and a site's is that within a sphere whose radius is about 0.4 of its atom's shortest bond.", "A label such as U2 counts that element's sites, in the structure's order.", "The values with spin–orbit coupling rest on a further run, with no atom moved and the spins started along c. All the others leave it out. A small change in an actinide's spin doesn't show that the coupling matters little.", "The polarisation is averaged over about 0.1 eV.", "A partly filled 5f shell has several states in r²SCAN, and a calculation can end in one that is up to 0.1 eV per atom above the lowest, with another gap and another ranking of the magnetic orders. An order of the 5f electrons can distort a crystal far more here than it really does: in our tests it strained a cubic one by 3.5%.", "The moments on uranium are the spins alone, without the orbital moment, which opposes the spin and is usually as large or larger. The real moments on uranium, and their order, may be quite different, or they may vanish.", "r²SCAN+rVV10 can give a metal moments that are too large, or that the real one lacks, and can choose the wrong order."], "caution": "Some of these results are doubtful; see the notes after them.", "values": {"magnetic_order": "ferromagnetic", "kind_of_order_is_decided_in_this_method": false, "net_moment_μB_per_formula_unit": 5.0, "magnetisation_T": 0.12, "site_moments_μB": {"U2": 1.83, "U1": 1.72, "Se3": -0.09, "Se2": -0.08, "Se6": -0.1, "Se1": -0.1, "Se5": -0.1, "Se4": -0.1}, "spin_polarisation_at_fermi_level_percent": 100, "whole_band_gap_of_the_insulating_spin_eV": 1.95, "with_spin_orbit": {"sizes_of_spin_moments_μB": {"U": {"from": 1.58, "to": 1.69}}, "net_spin_moment_μB_per_formula_unit": 4.72}, "without_it_on_the_same_k_points": {"sizes_of_spin_moments_μB": {"U": {"from": 1.71, "to": 1.84}}, "net_spin_moment_μB_per_formula_unit": 5.0}, "list_of_orders": [{"order": "spins opposed in none of the U1–U2 pairs at 4.14 Å, none of the U2–U2 pairs at 4.22 Å and all at 7.89 Å", "energy_meV_per_magnetic_atom": -0.3}, {"order": "parallel spins", "energy_meV_per_magnetic_atom": 0}, {"order": "spins opposed in 1/4 of the U1–U2 pairs at 4.14 Å, none of the U2–U2 pairs at 4.22 Å and half at 7.89 Å", "energy_meV_per_magnetic_atom": 12.9}, {"order": "spins opposed in all of the U1–U2 pairs at 4.14 Å, none of the U2–U2 pairs at 4.22 Å and none at 7.89 Å", "energy_meV_per_magnetic_atom": 44}]}, "structure": {"cell": {"a": 14.222, "b": 8.506, "c": 10.212, "beta": 129.57}, "sites": [["Rb", "2a", 0, 0, 0], ["Tl", "2a", 0.2895, 0, 0.9893], ["Tl", "2a", 0.6145, 0, 0.1405], ["U", "2a", 0.2847, 0, 0.5458], ["U", "4b", 0.0312, 0.2519, 0.5373], ["Se", "2a", 0.0144, 0, 0.6948], ["Se", "2a", 0.027, 0, 0.3463], ["Se", "2a", 0.5402, 0, 0.7376], ["Se", "2a", 0.5519, 0, 0.3815], ["Se", "4b", 0.2782, 0.2174, 0.335], ["Se", "4b", 0.2856, 0.2231, 0.7454]], "relaxed_in": "r²SCAN+rVV10", "starting_structure": "a calculated one from the Alexandria database"}, "ground_state": {"method": "r²SCAN+rVV10", "program": "dft", "energy_above_hull_meV_per_atom": 71}, "notes_on_the_results": {"notes": ["By their coarse meshes of k-points, the list's energies can be several meV off.", "The crystal's relaxation began in space group R3m with 14 atoms in the primitive cell, and didn't keep that symmetry.", "The magnetic order is undecided, since the lowest states are too close to rank with confidence. One of them has opposed spins and no net moment, and the values are for another.", "This is the lowest state found from 21 collinear starts. The list's distances and energies, per U, are from rougher runs with fewer k-points, on one structure close to the final one. The differences below zero are too small for those runs to tell, and the lowest had no final run. The list leaves out further states, from +15.4 up.", "The states in the list of orders may have different fillings of the f orbitals, and much of their differences in energy may not be a coupling of the spins.", "Parallel spins gain 60 meV per U by a distortion that changes the crystal's symmetry, to which an opposed order led. Much of that gain may come from another filling of the f orbitals, and not from the atoms' moves.", "It is a half-metal, with its gap in the minority spin. r²SCAN puts the filled 5f levels of uranium too high and the empty ones too low, which can close a gap, and then makes its magnetic order and spin polarisation unreliable.", "The ground state's bands, in r²SCAN+rVV10, touch or overlap only slightly, and that functional can close a real gap.", "Spin–orbit coupling takes the ground state's density of states at the Fermi level from 0.11 to 0.13 per eV per atom. The coupling's change in the states at the Fermi level is only rough, above all near a band's edge, since its tetrahedra aren't corrected for the bands' curvature. The states vary steeply with energy near the Fermi level, so their average can be far from the density at that level itself."]}}